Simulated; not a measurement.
{"step": "N2O* → NO* + N*", "covered_by": "(MeCp)*, 3 in the cell, or 1.9 a nm²", "abbreviations": {"MeCp": "methylcyclopentadienyl, C6H7"}, "face": "Ru(0001)", "about": "Part of a network of reactions for the thermal atomic layer deposition of Ru on itself. The slab was cut from the crystal at rev-vdW-DF2's lattice (a = 2.711, c = 4.276 Å), and is 6.4 Å thick, with its lowest 50% of atoms held. In rev-vdW-DF2's tests of this slab with Cl, CO and an adatom, a finer k-mesh than the energies' moved an energy of adsorption by up to 0.01 eV (0.5%), a wider cell (where the site was the same) by 0.01 eV (0.6%), and more held layers by 0.07 eV (3.3%), where the percentages are of those energies' mean size.", "method": "Plane-wave PAW DFT in our DFT code. rev-vdW-DF2 made the structures and vibrations, from starts that learned potentials proposed, and r²SCAN+rVV10, optB88-vdW and RPBE are single points on those structures. optB88-vdW is close kin to rev-vdW-DF2, so their agreement shows little. RPBE has no dispersion, so it binds large fragments too weakly, to the slab and to each other. A star marks what is adsorbed. Energies are electronic, with no zero-point energy unless they say so. PET-MAD ran with D3 dispersion. The slab is Ru100, with its lowest 50 atoms held, in a cell of 1.59 nm² by 22.5 Å, with a dipole correction. Its k-mesh is 2×2 shifted for structures and 3×3 shifted for energies, which are extrapolated from a Gaussian smearing of 0.2 eV. Each energy had a search for lower electronic states. rev-vdW-DF2's also tested for a magnet, and the other methods have spin only where it found one. In a bond or a structure the slab's atoms are marked (s) and the layer's (l), and z is from the slab's highest atom under the layer alone. Atoms count as bonded within 1.22 times the sum of their covalent radii plus 0.1 Å, and hollows of different stacking aren't told apart. Wavenumbers are with the slab held still, so by the reduced mass the stretch of a bond to one of its atoms is too low, by up to about half where that atom is much the lighter. The layer is held still too, so the stretch of a heavy atom's bond to one of its light atoms can be several times too low. The layer's copies are spectators, and whatever the equation names is added to them. Every structure has that same count, which stay whole on the slab but are arranged anew, and its energy is taken against the layer alone, as its own search arranged it, which needn't be the lowest way. What is added can squeeze the spectators into the rest of a small cell, which can cost more than on a wide face at this coverage. Only a metal atom that is added, bare or in a complex, may bond to spectators, and not if one of its ligands is their like. Any other bond to one counts as another species, and so as another step. Whether such a layer would form, or last at a process's temperature, isn't tested here. Each reactant and product is at its lowest found, in a cell of its own with the whole layer. But N2O* was sought by landing the free molecule, so a lower form may lie behind a barrier. A path may pass through such a form, and the values still count from the given one.", "the_layer_alone_in_rev-vdW-DF2": {"copies_by_their_bonds": {"C to 1 Ru (×5)": 2, "C to 1 Ru (×4); C to 2 Ru": 1}}, "search": "The learned potential PET-MAD began 18 scans and 40 guesses with the bonds half made, tried tops in 64 further arrangements of the spectators, and refined the lowest. DFT tried 3 of its lowest paths, and a lower one may exist. Moves between sites, of the spectators too, are taken to be faster than the step.", "known_errors": ["Against 15 barriers of small molecules on Ru, Rh, Ir and NiAl, derived from measurements (three are those of functionals that match molecular beams, one of them RPBE), the mean absolute error was 0.41 eV (46% of the mean size) in rev-vdW-DF2, 0.50 (55%) in r²SCAN+rVV10, 0.35 (39%) in optB88-vdW and 0.16 (18%) in RPBE. On average rev-vdW-DF2 put the 7 from the gas 0.56 eV (77%) too low, the 5 splittings on the surface 0.29 eV (31%) too low and the 3 recombinations 0.28 eV (22%) too high. In rev-vdW-DF2, 29 differences between them of over 0.2 eV (0.87 on average) were 58% off, and 86% had the right sign. So rev-vdW-DF2 missed our pass mark (0.2 eV and 25%, with differences under 50% off and 85% right in sign). RPBE met it. Trends between faces are barely tested. No measured case had a halogen, a precursor or a large ligand, or was on Mo or a silicide.", "That check is of clean faces. Among spectators only two values were checked, water's binding among O on Ru and CO's barrier to burning among O on Rh (with 0.44 of a layer, against the measured 0.5), and the mean absolute error was 0.18 eV (20% of the mean size) in rev-vdW-DF2, 0.33 (37%) in r²SCAN+rVV10, 0.18 (21%) in optB88-vdW and 0.27 (30%) in RPBE. These are too few for a pass.", "A lower arrangement may exist. A fragment that is no step's reactant has seldom had such a start.", "Of 161 random states and tops on covered faces, a search twice as long from another seed found one lower by over 0.1 eV for 29 (18%), by 1.12 eV at most, and only a higher one for 25. It found one for 1 of the 2 that had none.", "In 14 random cases with no spin in the narrower cells, VASP's r²SCAN+rVV10 gave the saddles' heights over their two ends within 0.008 eV of this program's on average (1.0% of their mean size), and 0.04 eV at worst."], "outcome": "The top is a saddle that was converged on DFT's forces, with a negative curvature along its mode. DFT relaxations from its two sides gave the structures before and after it. Those could stop at 0.05 eV/Å, so either may be a shelf and no true minimum.", "top_above_the_reactants_eV": {"covered": {"rev-vdW-DF2": 0.17, "r²SCAN+rVV10": 0.2, "optB88-vdW": 0.14, "RPBE": 0.1, "range": "0.10 eV, 66% of their mean size (0.06 eV without RPBE)"}}, "top_above_the_free_molecule_eV": {"covered": {"rev-vdW-DF2": -1.24, "r²SCAN+rVV10": -1.4, "optB88-vdW": -1.26, "RPBE": -0.12, "range": "1.28 eV, 127% of their mean size (0.16 eV without RPBE)", "signs": "agree"}, "clean": {"rev-vdW-DF2": -1.18, "r²SCAN+rVV10": -1.37, "optB88-vdW": -1.15, "RPBE": -0.15}}, "top_above_the_products_eV": {"covered": {"rev-vdW-DF2": 2.34, "r²SCAN+rVV10": 2.45, "optB88-vdW": 2.31, "RPBE": 2.33, "range": "0.14 eV, 6% of their mean size (0.14 eV without RPBE)"}, "clean": {"rev-vdW-DF2": 2.23, "r²SCAN+rVV10": 2.34, "optB88-vdW": 2.22, "RPBE": 2.25}}, "reaction_energy_eV": {"covered": {"rev-vdW-DF2": -2.18, "r²SCAN+rVV10": -2.25, "optB88-vdW": -2.17, "RPBE": -2.23, "range": "0.08 eV, 4% of their mean size (0.08 eV without RPBE)", "signs": "agree"}}, "rise_of_the_top_from_the_clean_face_eV": {"rev-vdW-DF2": -0.06, "r²SCAN+rVV10": -0.03, "optB88-vdW": -0.11, "RPBE": 0.02, "range": "0.13 eV, of values near zero (0.08 eV without RPBE)", "signs": "too near zero to tell"}, "entrance": "PET-MAD pressed the molecule through the layer onto the slab and lifted it off in several ways, and DFT relaxed only the highest point of the lowest one or two, with the height of its centre held and springs that keep its bonds from stretching far, which can raise it. A point whose layer then moved by over 0.8 Å is passed over, so the easiest way in may be lower. It lay 5.5 Å from the slab, and at -0.04 eV against the free molecule in rev-vdW-DF2. So no clear barrier over the gas was seen, but the potential may hide one further in.", "rates": {"about": "By transition-state theory, at kT/h over the highest in free energy of the top and the two sides, with no tunnelling, diffusion or count of equivalent paths. Where two fragments meet, a constant is per site, and is to be multiplied by both coverages. The adsorbate's atoms vibrate harmonically on a rigid slab, with imaginary modes and those under 50 cm⁻¹ raised to that, which understates the entropy of what is loosely bound. They leave out the layer's own vibrations and the entropy of its arrangements.", "°C": [200, 300, 400], "forward": {"rev-vdW-DF2_zero_point_change_to_the_top_eV": -0.02, "rev-vdW-DF2_prefactor_over_the_top_at_300_°C_per_s": "4.4e+12", "log10_rate_constant_per_s": {"rev-vdW-DF2": [11.1, 11.4, 11.6], "r²SCAN+rVV10": [10.7, 11.1, 11.3], "optB88-vdW": [11.3, 11.6, 11.8], "RPBE": [11.8, 12.0, 12.1], "range": [1.1, 0.9, 0.8], "range_without_RPBE": [0.6, 0.5, 0.5]}}, "backward": {"rev-vdW-DF2_zero_point_change_to_the_top_eV": -0.04, "rev-vdW-DF2_prefactor_over_the_top_at_300_°C_per_s": "5.5e+12", "log10_rate_constant_per_s": {"rev-vdW-DF2": [-11.8, -7.5, -4.5], "r²SCAN+rVV10": [-13.0, -8.5, -5.3], "optB88-vdW": [-11.5, -7.2, -4.2], "RPBE": [-11.7, -7.4, -4.4], "range": [1.5, 1.3, 1.1], "range_without_RPBE": [1.5, 1.3, 1.1]}}, "from_the_gas": {"about": "Of an ideal gas that is trapped at every collision, and then either leaves or takes this step, on 15 sites a nm². It assumes a free way to where the path begins, which may be a ready hole in the layer, so the real chance may be orders of magnitude lower.", "collisions_per_site_and_s_at_10_Pa": [12000.0, 11000.0, 10000.0], "log10_chance_per_collision_if_the_way_in_is_free": {"rev-vdW-DF2": [0.0, 0.0, 0.0], "r²SCAN+rVV10": [0.0, 0.0, 0.0], "optB88-vdW": [0.0, 0.0, 0.0], "RPBE": [-2.4, -2.6, -2.8], "range": [2.4, 2.6, 2.8], "range_without_RPBE": [0.0, 0.0, 0.0]}}}, "in_rev-vdW-DF2": {"apart": {"N2O*": "N to 3 Ru; N to 1 Ru; O to 1 Ru", "N*": "N to 3 Ru", "NO*": "N to 3 Ru"}, "along_the_path": {"before": {"eV_against_the_top_on_the_structures_mesh": -0.12, "parting_N1–N2_Å": 1.38, "bonded": "N to 3 Ru; N to 1 Ru; O to 1 Ru"}, "top": {"eV_against_the_top_on_the_structures_mesh": 0.0, "parting_N1–N2_Å": 1.68, "bonded": "N to 3 Ru; N to 1 Ru; O to 1 Ru"}, "after": {"eV_against_the_top_on_the_structures_mesh": -1.7, "parting_N1–N2_Å": 2.9, "bonded": "N to 3 Ru (×2); O to 1 Ru"}}, "at_the_top": {"bonds_to_the_slab_Å": {"N1–Ru(s)": [1.96, 2.01, 2.04], "N2–Ru(s)": [2.08], "O3–Ru(s)": [2.14]}, "own_bonds_Å": {"N1–N2": 1.68, "N2–O3": 1.3}, "bader_charge_e": -1.3, "bader_charges_e": {"N1": -0.72, "N2": 0.01, "O3": -0.59}, "work_function_eV": {"the_layer_alone": 3.84, "with_it": 3.99}, "wavenumbers_cm-1": "328i 182 226 337 389 460 499 612 1018", "to_the_nearest_spectators_Å": ["O3–H(l) 2.50", "O3–H(l) 2.76", "N2–H(l) 2.85"], "structure_Å": "N1 0.00 0.00 1.10; N2 1.44 -0.30 1.90; O3 2.16 0.78 1.93; Ru(s) -1.38 -0.93 -0.02; Ru(s) 1.38 -0.93 -0.08; Ru(s) -0.05 1.56 -0.08; Ru(s) 2.69 1.39 -0.06; H(l) 3.08 3.04 2.47; H(l) 4.84 0.75 2.57; H(l) 2.94 -2.64 2.52"}}, "notes": ["Some of the clean face's values are from a cell of another width."], "run_times": ["a search for a fragment's layers with the learned potential PET-MAD (217 atoms): 6,153 s on 16 vCPUs (AMD EPYC).", "anneals by molecular dynamics, and relaxations with a learned potential, and not DFT (139 atoms): 61 s on one shared H100.", "relaxations with a learned potential, and not DFT (139 atoms): 2 s on one shared H100.", "rev-vdW-DF2 relaxation of a slab in our DFT code, 4 runs (139 atoms): 289 to 749 s each on 16 vCPUs (AMD EPYC).", "rev-vdW-DF2 single point on a slab in our DFT code, with a search for lower electronic states, 4 runs (139 to 142 atoms): 71 to 1,580 s each on 16 vCPUs (AMD EPYC, Intel Xeon).", "a search for a fragment's poses with the learned potential PET-MAD (103 atoms): 631 s on 16 vCPUs (AMD EPYC).", "a search for a step's saddles with the learned potential PET-MAD, 2 runs (103 to 142 atoms): 449 to 1,091 s each on 16 vCPUs (Intel Xeon).", "a search for a fragment's poses among spectators with the learned potential PET-MAD (142 atoms): 943 s on 16 vCPUs (AMD EPYC).", "rev-vdW-DF2 search for a saddle and its ends in our DFT code, with the learned potential PET-MAD choosing the steps (142 atoms): 3,636 s on 16 vCPUs (Intel Xeon).", "r²SCAN+rVV10 single point on a slab in our DFT code, with a search for lower electronic states, 2 runs (139 to 142 atoms): 377 to 1,029 s each on 16 vCPUs (AMD EPYC, Intel Xeon).", "optB88-vdW single point on a slab in our DFT code, with a search for lower electronic states, 2 runs (139 to 142 atoms): 137 to 387 s each on 16 vCPUs (Intel Xeon).", "RPBE single point on a slab in our DFT code, with a search for lower electronic states, 2 runs (139 to 142 atoms): 64 to 123 s each on 16 vCPUs (AMD EPYC, Intel Xeon).", "rev-vdW-DF2 force constants of an adsorbate by finite differences in our DFT code (142 atoms): 618 s on 16 vCPUs (AMD EPYC)."]}